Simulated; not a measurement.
{"formula": "Sc2Ir5GaSi2", "space_group": "P4/mbm", "property": "orbital make-up of the electronic states", "method": {"name": "r²SCAN, with Löwdin's projections of the states", "program": "our DFT code", "known_error": "In our tests on 61 crystals, our DFT code and VASP agreed within 0.05 eV on a centre and 1 point on a share nine times in ten, but another choice of orbitals often changes a share by 10 to 60% of itself, and typically moves a centre by 0.1 eV, or by 0.3 for an early metal's d and 0.7 for a metal's p."}, "notes": ["Our DFT code projects the states on free atoms' orbitals, made orthogonal by Löwdin's method, and our own script averages over energy, so counts and shares are approximate.", "A shell's centre is the mean energy of the middle 80% of its filled states, over all its element's atoms, and its marks are the means around their 10% and 90% points. Its count includes its share of the bonds, so a formally empty shell has one too.", "Energies are from the Fermi level, and states are counted down to −12 eV, or −17 for Sc 3d, Ga 4s, Ga 4p and Si 3p. A shell may have gaps between its marks, so its centre is a mean and needn't be a level. Weight in a distant band can pull a mark far out, and the centre too.", "Densities of states are of both spins, and are converged to about 5%, except beside narrow peaks and in dips. Those at the Fermi level are averaged over about 0.1 eV, so beside a steep edge they take in its tail.", "The rest of the states lies in shells that aren't named, such as most elements' outer s, or in no orbital, as between the atoms. Most metals' empty p shells aren't projected on, so their neighbours' counts and shares take in part of that weight.", "The d shell of Sc is wide enough to take in part of the neighbours' states, so its weight in the filled states and at the Fermi level can be too high.", "These states are calculated without spin–orbit coupling, which would split Ir 5d."], "structure": {"cell": {"a": 9.368, "c": 3.441}, "sites": [["Sc", "4g", 0.1732, 0.6732, 0], ["Ir", "2c", 0, 0.5, 0.5], ["Ir", "8j", 0.0699, 0.2072, 0.5], ["Ga", "2a", 0, 0, 0], ["Si", "4g", 0.3733, 0.8733, 0]], "relaxed_in": "r²SCAN", "starting_structure": "a calculated one from the Alexandria database"}, "values": {"filled_shells": {"Sc 3d": {"electrons_per_atom": 1.8, "centre_eV": -3.08, "lower_mark_eV": -6.8, "upper_mark_eV": -0.8}, "Ir 5d": {"electrons_per_atom": 8.1, "centre_eV": -3.46, "lower_mark_eV": -6.1, "upper_mark_eV": -1.4}, "Ga 4s": {"electrons_per_atom": 1.2, "centre_eV": -7.69, "lower_mark_eV": -9.3, "upper_mark_eV": -4.0}, "Ga 4p": {"electrons_per_atom": 2.4, "centre_eV": -4.12, "lower_mark_eV": -7.6, "upper_mark_eV": -1.3}, "Si 3p": {"electrons_per_atom": 2.8, "centre_eV": -5.46, "lower_mark_eV": -7.9, "upper_mark_eV": -2.1}}, "states_at_the_fermi_level_per_eV_per_atom": 0.28, "mean_states_per_eV_per_atom_in_ranges_from_the_fermi_level": {"−1.5 to 0 eV": 0.5, "−0.3 to 0 eV": 0.23, "0 to 0.3 eV": 0.29, "0 to 1.5 eV": 0.51}, "shares_at_the_fermi_level_percent": {"Ir 5d": 42, "Sc 3d": 21, "Si 3p": 8, "Ga 4p": 4, "Ga 4s": 2, "the rest": 23}, "states_at_the_fermi_level_per_eV_per_atom_of_its_element": {"Sc 3d": 0.29, "Ir 5d": 0.23, "Ga 4s": 0.045, "Ga 4p": 0.11, "Si 3p": 0.12}}, "ground_state": {"method": "r²SCAN", "program": "our DFT code", "energy_above_hull_meV_per_atom": 17, "magnetic_order": "none"}, "notes_on_the_results": {"notes": ["Within 1.5 eV of the Fermi level the density of states, per eV and atom and averaged over about 0.1 eV, is highest (1.02) at +1.30 eV. Within 1.5 eV of the Fermi level it is lowest (0.22) at −0.15 eV."]}, "run_times": {"this_property": ["Our DFT code, r²SCAN single point with density of states (20 atoms, 160 k-points, 931-point k-mesh for the density of states): 35 s on 16 vCPUs (Intel Xeon)."]}}